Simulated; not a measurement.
{"formula": "BaAu", "space_group": "Cmcm", "property": "optical response and colour of a metal", "method": {"name": "r²SCAN", "program": "our DFT code", "known_error": "In our tests on 21 metals, its reflectance near 633 nm missed the measured one by 4 percentage points in the median, but by 19 to 28 in copper, TiN and AuAl₂, and in an earlier test by 38 in VN."}, "notes": ["The spectrum is that of independent particles, without local fields or spin–orbit coupling. The free electrons' damping isn't calculated, but taken as 0.1 eV. The transitions between bands are smeared by 0.1 eV, and their lifetimes, which would smooth peaks and dips, are left out.", "A reflectance is a flat surface's at normal incidence, and the colour is that of its mirror reflection in daylight. They and ε are means over polarisations. The film is free-standing and has that mean ε, and the sunlight is AM1.5G. The sphere is far smaller than the wavelength, and a value for a range is a mean over photon energy. The dip is the lowest clear local minimum from 390 to 750 nm, and its place is only rough.", "r²SCAN puts the filled d bands of Au too high, so any transitions from them begin too low, in a true metal by some tenths of an eV.", "The lowest plasmon is taken as the first energy at which ε₁ rises through zero with an ε₂ under 2, or under 5 if that zero is sharp. The strongest peak of energy loss can lie far higher."], "structure": {"cell": {"a": 4.467, "b": 12.116, "c": 4.983}, "sites": [["Ba", "4c", 0, 0.1348, 0.25], ["Au", "4c", 0, 0.4204, 0.25]], "relaxed_in": "r²SCAN", "starting_structure": "a calculated one from the Alexandria database"}, "values": {"unscreened_plasma_energy_of_free_electrons_eV": 4.18, "least_unscreened_plasma_energy_over_polarisations_eV": 3.31, "polarisation_of_plasmon_and_onset": "along c", "lowest_plasmon_eV": 7.12, "interband_onset_eV": null, "reflectance_percent": {"450 nm": 25, "550 nm": 40, "633 nm": 53, "650 nm": 55}, "permittivity_at_633_nm": {"ε1": -4.2, "ε2": 6.2}, "dip_in_reflectance": {"wavelength_nm": 480, "reflectance_percent": 24}, "interband_ε2": {"0.5 eV": 24, "0.75 eV": 19, "1 eV": 15, "1.25 eV": 16, "1.5 eV": 12, "2 eV": 5.6, "3 eV": 5.8, "5 eV": 4.8}, "plasmonic_quality_−ε1/ε2_at_633_nm": 0.68, "colour_CIELAB": {"L*": 69, "a*": 9, "b*": 20, "C*": 22}, "sunlight_absorbed_by_an_opaque_piece_percent": 47, "daylight_through_a_10_nm_film_percent": 62, "width_of_hyperbolic_range_eV": 0.0, "absorption_of_a_small_sphere_in_water_um2_per_um3": {"400 to 700 nm": 33, "700 to 1350 nm": 10}, "mean_interband_ε2_from_800_to_2500_nm": 17}, "ground_state": {"method": "r²SCAN", "program": "our DFT code", "energy_above_hull_meV_per_atom": 0, "magnetic_order": "none"}, "repeats": [{"of": "a metal's optical spectrum", "report": ["Where the record gives no value, any figure that this repeat has for it isn't a value either.", "Optical spectrum by independent particles, in VASP with r²SCAN, on the structure that r²SCAN relaxed in our DFT code, without local fields or spin–orbit coupling. It takes from our DFT code what the highest bands add to ε₁. The free electrons' damping isn't calculated, but taken as 0.1 eV. VASP smears the transitions by 0.25 eV, against 0.1 in our DFT code, so more of the lowest ones' absorption can show at 0.5 eV.", "The free electrons' plasma energy is 4.08 eV (4.0 along a, 3.3 along b and 4.7 along c). The plasmon is given for light polarised along c, where the crystal conducts best. That polarisation's ε₁ first rises through zero at 2.11 eV, but with an ε₂ of 5.3 that is too damped to count as a plasmon. The lowest zero that is sharp, or has little loss, is the plasmon at 7.17 eV. By axis, the lowest plasmons are: 7.50 eV (a zero at 2.72 eV is too damped) along a, 7.35 eV (a zero at 2.36 eV is too damped) along b and 7.17 eV (a zero at 2.11 eV is too damped) along c.", "The transitions between bands give a mean ε₂ of 24 at 0.5 eV, 16 at 1 eV, 6.0 at 2 eV, 5.6 at 3 eV and 5.1 at 5 eV. Up to 8 eV, it has peaks of 6.1 at 3.4 eV and 6.4 at 4.6 eV. For light polarised along c, their ε₂ is already over 1 at 0.3 eV, the lowest energy that is looked at, so no onset is given. A clear window, in which it stays under 1 just above the plasmon, is looked for only where the plasmon lies under 5 eV.", "At 633 nm (1.96 eV) the mean ε is −3.5 + 6.5i, so that −ε₁/ε₂ is 0.54, and a flat surface reflects 49%, as a mean over polarisations. By axis, ε is −4.6 + 7.0i along a, −4.4 + 7.4i along b and −1.6 + 5.2i along c. By axis it reflects 55% along a, 54% along b and 40% along c, a contrast of 15 points.", "It reflects 26% at 450 nm, 38% at 550 nm and 51% at 650 nm, with a dip to 26% at 443 nm. In daylight that is a lightness L* of 68, with a* = 8 (red is positive and green negative) and b* = 17 (yellow is positive and blue negative), for a chroma of 19.", "An opaque piece absorbs 49% of sunlight (AM1.5G), and a free film 10 nm thick, with its ε averaged over directions, would pass 60% of daylight.", "A sphere of it in water, far smaller than the wavelength, has a cross-section for absorption, in μm² for each μm³, of 32 from 400 to 700 nm and 11 from 700 to 1350 nm, as means over photon energy. Between 0.5 and 5 eV its most prominent peak is at 2.24 eV, where it is 42 and ε is −2.8 + 4.5i for the polarisation that absorbs most. By 5 eV it has risen further, to 76. The sphere's plasmon needs ε₁ near −3.5 and a small ε₂.", "From 800 to 2500 nm the transitions between bands give a mean ε₂ of 17. Within that range their ε₂ is 24 at 0.5 eV, 20 at 0.75 eV, 16 at 1 eV, 15 at 1.25 eV and 12 at 1.5 eV.", "From 4.55 eV to 5.68 eV, ε₁ is negative for one polarisation and positive for another, and that is the widest of several such stretches. But to count as hyperbolic it has to be larger in size than ε₂ in both, and no such range is 0.05 eV wide. Within that stretch it comes nearest at 5.08 eV, where ε is 1.3 + 5.5i along a, −0.61 + 5.0i along b and −1.0 + 4.3i along c.", "These values are from the mean of the spectra on several k-meshes, whose plasma energies are 4.1, 4.1 and 4.1 eV."]}], "notes_on_the_results": {"notes": ["The free electrons' plasma energy is 4.18 eV (4.1 along a, 3.3 along b and 5.0 along c). The plasmon is given for light polarised along c, where the crystal conducts best. That polarisation's ε₁ first rises through zero at 2.19 eV, but with an ε₂ of 5.4 that is too damped to count as a plasmon. The lowest zero that is sharp, or has little loss, is the plasmon at 7.12 eV. By axis, the lowest plasmons are: 7.46 eV (a zero at 2.64 eV is too damped) along a, 2.36 eV along b and 7.12 eV (a zero at 2.19 eV is too damped) along c.", "Up to 8 eV, the mean ε₂ of the transitions between bands has local peaks of 6.3 at 3.4 eV and 7.1 at 4.6 eV. For light polarised along c, the ε₂ of the transitions between bands is already over 1 at 0.3 eV, the lowest energy that is looked at, so no onset is given. A clear window, in which it stays under 1 just above the plasmon, is looked for only where the plasmon lies under 5 eV.", "At 633 nm, by axis, ε is −5.3 + 6.9i along a, −4.9 + 7.0i along b and −2.3 + 4.7i along c. Depending on the polarisation, it reflects 58% along a, 56% along b and 44% along c, a contrast of 14 points.", "Between 0.5 and 5 eV, a small sphere of it in water absorbs with its most prominent peak at 2.25 eV, where its cross-section for each volume is 47 μm² per μm³ and ε is −3.0 + 3.9i for the polarisation that absorbs most. By 5 eV that cross-section has risen further, to 78. The sphere's plasmon needs ε₁ near −3.5 and a small ε₂.", "From 4.55 eV to 5.67 eV, ε₁ is negative for one polarisation and positive for another, and that is the widest of several such stretches. But to count as hyperbolic it has to be larger in size than ε₂ in both, and no such range is 0.05 eV wide. Within that stretch it comes nearest at 5.01 eV, where ε is 1.3 + 5.2i along a, −0.89 + 4.9i along b and −1.0 + 4.3i along c."]}, "run_times": {"this_property": ["Our DFT code, r²SCAN single point with independent-particle optics (4 atoms, 480 k-points, 240-point k-mesh for the optics, 77 bands, k·p interpolation between the k-points): 47 s on 4 vCPUs (Intel Xeon)."]}}